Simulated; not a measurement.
{"formula": "Ac3CoMn2O9", "space_group": "P-3m1", "property": "relaxed structure and formation energy", "method": {"name": "r²SCAN+U (U = 2.3 eV on Co and 1.7 eV on Mn)", "program": "dft", "known_error": "On oxides and halides with a U in our tests, it missed measured formation enthalpies by 0.03 eV per atom and volumes by 1% on average."}, "notes": ["A learned potential took the relaxation's first steps, and DFT finished it. No distortion of lower symmetry was looked for, except any that an order of spins or orbitals brings, so the crystal may be unstable against one.", "The values with spin–orbit coupling rest on a further run, with no atom moved and the spins started along c. All the others leave it out.", "The hull is built from a list of measured and predicted phases of these elements, in the same method. Most of those were relaxed by a learned potential and then loosely by DFT, which in a few left the potential's cell as it was.", "The energies of the metals with a U, and of O₂, F₂ and Cl₂, each have a shift that is fitted to measured formation enthalpies.", "The states at the Fermi level are averaged over about 0.1 eV.", "A label such as Ac1 counts that element's sites, in the structure's order.", "The formation energy is relative to Co's fitted energy, Mn's fitted energy, fcc Ac and O₂'s fitted energy.", "Our list of phases has no other structure of this formula, so none was compared.", "Actinium has no stable isotope, so this crystal is radioactive.", "r²SCAN+U can choose the wrong magnetic order, or give one to a crystal that really has none."], "caution": "Some of these results are doubtful; see the notes after them.", "values": {"formation_energy_eV_per_atom": -2.888, "energy_above_hull_meV_per_atom": 18, "band_gap_eV": 0.0, "states_at_fermi_level_per_eV_per_atom": 0.1, "unenhanced_sommerfeld_coefficient_mJ_per_K2_per_mol_of_atoms": 0.24, "density_g_per_cm3": 8.91, "volume_Å3_per_atom": 12.34, "magnetic_order": "ferromagnetic", "kind_of_order_is_decided_in_this_method": true, "net_moment_μB_per_formula_unit": 10.0, "formation_energy_with_spin_orbit_eV_per_atom": -2.883, "band_gap_with_spin_orbit_eV": 0.0, "states_at_fermi_level_with_spin_orbit_per_eV_per_atom": 0.1, "dimensions_of_bonding": 3, "is_polar": false, "nearest_neighbours_Å": {"Mn–O": 1.94, "Co–O": 2.02, "Ac–O": 2.77}, "neighbours": {"Co": "6 O at 2.02 Å [CoO₆ octahedron]", "Mn": "6 O (3 at 1.94 and 3 at 1.97 Å) [MnO₆ octahedron]", "Ac1": "12 O at 2.79 Å [AcO₁₂ cuboctahedron]", "Ac2": "12 O (3 at 2.77, 6 at 2.80 and 3 at 2.82 Å) [AcO₁₂ cuboctahedron]", "O1": "2 Mn at 1.97 Å (180° apart) and 4 Ac (2 at 2.79 and 2 at 2.82 Å)", "O2": "1 Mn at 1.94 Å, 1 Co at 2.02 Å (Mn–O–Co 180°) and 4 Ac (1 at 2.77, 1 at 2.79 and 2 at 2.80 Å)"}, "shortest_distances_of_other_pairs_Å": {"Mn–Ac": 3.39, "Co–Ac": 3.41, "Ac–Ac": 3.92, "Mn–Mn": 3.95, "Co–Mn": 3.95}, "lowest_mixture_of_other_formulas": [{"formula": "Ac2CoMnO6", "space_group": "C2/m", "share_of_atoms": 0.667, "formation_energy_eV_per_atom": -2.85, "structure_is_by_analogy": true}, {"formula": "AcMnO3", "space_group": "R-3c", "share_of_atoms": 0.333, "formation_energy_eV_per_atom": -3.02, "structure_is_by_analogy": true}], "energy_above_that_mixture_meV_per_atom": 18}, "structure": {"cell": {"a": 5.589, "c": 6.842}, "sites": [["Co", "1a", 0, 0, 0], ["Mn", "2d", "1/3", "2/3", 0.3336], ["Ac", "1b", 0, 0, 0.5], ["Ac", "2d", "1/3", "2/3", 0.838], ["O", "3f", 0.5, 0, 0.5], ["O", "6i", 0.1698, 0.8302, 0.1707]], "relaxed_in": "r²SCAN+U (U = 2.3 eV on Co and 1.7 eV on Mn)", "before_relaxation": {"source": "a calculated one from the Alexandria database", "space_group": "P-3m1", "cell": {"a": 5.599, "c": 6.867}, "sites": [["Co", "1a", 0, 0, 0], ["Mn", "2d", "1/3", "2/3", 0.3323], ["Ac", "1b", 0, 0, 0.5], ["Ac", "2d", "1/3", "2/3", 0.8418], ["O", "3f", 0.5, 0, 0.5], ["O", "6i", 0.1645, 0.8355, 0.1639]]}}, "notes_on_the_results": {"notes": ["Through its 6 O, Co shares faces with 8 Ac, and corners with 6 Mn. Through its 6 O, Mn shares faces with 8 Ac, and corners with 3 Co and 3 Mn (Mn–O–Mn 180°). Through its 12 O, Ac1 shares faces with 2 Co, 6 Mn and 6 Ac, and corners with 12 Ac. Through its 12 O, Ac2 shares faces with 3 Co, 5 Mn and 6 Ac, and corners with 12 Ac.", "Occupations of the d shells' natural orbitals, out of 1 for each spin, with U = 2.3 eV on Co and 1.7 eV on Mn: Co, majority 1.00, 0.99 × 2, 0.94, 0.93 and minority 0.98 × 2, 0.15 × 2, 0.06; Mn, majority 0.99 × 3, 0.69, 0.66 and minority 0.22, 0.21, 0.09 × 3.", "The electrons with a U may settle in several states, and this is the lowest that a search found in this cell. The orbitals with a U have less symmetry than the starting structure, and the atoms were free to follow.", "Its electrons could fill whole bands, but these overlap the next by at least 0.85 eV.", "The crystal comes out as a metal with its U, which suits insulators: a U favours moments, and an order of charges or orbitals that would open a gap can be missed."]}, "run_times": {"relaxation_and_ground_state": ["The learned potential PET-OMat, first guess at the structure, which DFT may not use (15 atoms): 10 s on 4 vCPUs (AMD EPYC).", "r²SCAN+U single point, 23 runs (15 atoms, spin-polarised): from 29 s (36 k-points, light settings) to 5.2 min (48 k-points) on 4 vCPUs, summing to 24 min.", "r²SCAN+U single point, 17 runs (spin-polarised): from 10 s (15 atoms, 120 k-points, light settings) to 7.9 min (60 atoms, 48 k-points, light settings) on 16 vCPUs, summing to 22 min.", "r²SCAN+U search for the lowest filling of the orbitals, 5 runs (spin-polarised, light settings): from 33 s to 7.0 min (both of those: 15 atoms, 18 k-points) on 4 vCPUs, summing to 24 min.", "r²SCAN+U relaxation, 10 runs (spin-polarised): from 4.8 min (15 atoms, 486 k-points, 3 steps) to 51 min (30 atoms, 112 k-points, 18 steps) on 16 vCPUs, summing to 3.0 h.", "r²SCAN+U single point with band energies, 2 runs (15 atoms, 486 k-points, spin-polarised): 88 s (bands at 42 k-points) and 1.7 min (bands at 320 k-points) on 16 vCPUs (Intel Xeon).", "r²SCAN+U single point with density of states (15 atoms, 135 k-points, 1,080-point k-mesh for the density of states, spin-polarised): 38 s on 16 vCPUs (AMD EPYC).", "r²SCAN+U+SOC single point with density of states (15 atoms, 135 k-points, 1,080-point k-mesh for the density of states): 14 min on 32 vCPUs (Intel Xeon).", "Together these used 65 vCPU-hours."]}}